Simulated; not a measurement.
{"formula": "MnSn2", "space_group": "I4/mcm", "property": "plasma frequency and Fermi velocity", "method": {"name": "r²SCAN", "program": "The DFT code and BoltzTraP2 26.3.1", "known_error": "In our tests on 28 metals, its plasma frequencies missed the measured ones by 13% in the median and were mostly too high, most of all in the magnets Fe and FeSn, at 1.7 and 2.6 times the measured."}, "notes": ["BoltzTraP2 interpolated the bands from 715 irreducible k-points. The sums over the Fermi surface are at 300 K, without spin–orbit coupling. The plasma frequency is Drude's, unscreened. All electrons are taken to have one mean free path λ, which isn't calculated. Correlations that make electrons heavier are left out.", "These are the figures of the magnetic order that is given, and can change much with that order.", "The remaining notes are on the crystal's structure and ground state.", "r²SCAN puts grey tin, the reference for Sn, about 0.1 eV per atom too far below white tin, the metal (against the real difference in Mehl et al., arXiv:2010.07168). So a metal's formation energy can be about 0.1 eV too high for each Sn atom, as our fit to measured intermetallics also finds, with a wide scatter. That changes its energy above the hull only where elemental Sn is a competing phase.", "r²SCAN can give a metal moments that are too large, or that the real one lacks, and can choose the wrong order.", "r²SCAN's large moments on Mn made several metals' volumes over 5% too large in our tests."], "caution": "The crystal's structure or ground state is in some doubt; see the notes after the results.", "structure": {"cell": {"a": 6.734, "c": 5.577}, "sites": [["Mn", "4a", 0, 0, 0.25], ["Sn", "8h", 0.1656, 0.6656, 0]], "relaxed_in": "r²SCAN", "starting_structure": "a measured one from the Crystallography Open Database"}, "values": {"plasma_frequency_eV": 3.93, "rms_fermi_velocity_1e5_m_per_s": 5.81, "resistivity_times_mean_free_path_1e-16_ohm_m2": 19.7, "lowest_plasma_frequency_eV": 2.84, "highest_plasma_frequency_eV": 4.37, "resistivity_times_mean_free_path_along_best_axis_1e-16_ohm_m2": 15.7, "resistivity_times_mean_free_path_along_worst_axis_1e-16_ohm_m2": 39.9}, "ground_state": {"method": "r²SCAN", "program": "dft", "energy_above_hull_meV_per_atom": 49, "magnetic_order": "antiferromagnetic"}, "notes_on_the_results": {"notes": ["The plasma frequency is 4.37 eV in the ab plane and 2.84 along c, with a root mean square of 3.93.", "The resistivity times λ is 15.7 × 10⁻¹⁶ Ω m² in the ab plane and 39.9 along c, with a harmonic mean of 19.7.", "The remaining notes are on the crystal's structure and ground state.", "Its volume ends 6% larger than in the measured structure from which it began, which is beyond the usual error.", "In its magnetic order, a distortion shifts atoms by up to 0.03 Å, which is averaged out in the structure that is given."]}, "run_times": {"this_property": ["r²SCAN single point with band energies, 10 runs (24 atoms, 192 k-points, spin-polarised): from 33 s (bands at 24 k-points) to 7.7 min (bands at 358 k-points) on 16 vCPUs, summing to 35 min.", "BoltzTraP2, band interpolation and Boltzmann transport, 5 runs (24 atoms, 22 bands): from 4 s (24 irreducible k-points) to 11 s (715 irreducible k-points) on 4 vCPUs (AMD EPYC), summing to 35 s.", "Together these used 9.4 vCPU-hours."]}}